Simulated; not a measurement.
{"formula": "SrCoB", "space_group": "P4/nmm", "property": "phonon-limited electrical resistivity", "method": {"name": "Harmonic phonons and their coupling to the electrons by linear response in r²SCAN, without spin–orbit coupling, and then the Boltzmann equation, whose result our own script scales to the converged plasma energy", "program": "dft", "known_error": "In our tests it gave 0.35 to 1.6 times the measured resistivities of 37 compounds, and typically 0.85 times."}, "notes": ["The mesh of phonons stands for a supercell 14 Å wide. The electrons' smearing of 0.4 eV, with which the phonons were calculated, can hide a weak charge-density wave. For the sums over the Fermi surface, the phonons and their coupling were interpolated onto a much denser mesh.", "The resistivity that is given without an axis is the inverse of the conductivity's mean over directions, the mean free path is a mean too, and the plasma energy a root mean square.", "In our tests on 20 superconductors, λ in r²SCAN was typically 1.5 times the value inferred from experiment.", "The remaining notes are on the crystal's structure and ground state.", "r²SCAN puts the magnetic metals Cr, Fe and Co too low in energy beside many of their compounds, so one that has been made can seem unstable, most of all where that element is among its competing phases."], "caution": "Some of these results are doubtful; see the notes after them.", "structure": {"origin_choice": 2, "cell": {"a": 3.618, "c": 8.784}, "sites": [["Sr", "2c", 0.25, 0.25, 0.2866], ["Co", "2a", 0.75, 0.25, 0], ["B", "2c", 0.25, 0.25, 0.9104]], "relaxed_in": "r²SCAN+rVV10", "starting_structure": "a calculated one, made by putting other elements into a structure from the Materials Project or the Crystallography Open Database and relaxing it with the learned potential PET-OMat"}, "values": {"resistivity_300K_microohm_cm": 19, "resistivity_by_axis_300K_microohm_cm": {"a": 15, "c": 36}, "resistivity_rise_300K_percent_per_K": 0.43, "resistivity_77K_microohm_cm": 2.1, "resistivity_of_8nm_wire_along_best_of_three_axes_300K_microohm_cm": 38, "current_weighted_mean_free_path_300K_nm": 33, "drude_lifetime_300K_fs": 75, "electronic_thermal_conductivity_by_wiedemann_franz_300K_W_per_m_K": 39, "plasma_energy_eV": 1.9, "plasma_energy_by_axis_eV": {"a": 2.1, "c": 1.4}, "root_mean_square_fermi_speed_1e6_m_per_s": 0.39, "states_of_both_spins_at_fermi_level_per_eV_per_atom": 0.17, "electron_phonon_coupling_lambda": 0.07, "transport_electron_phonon_coupling": 0.07, "phonon_energy_below_which_half_of_the_transport_coupling_lies_meV": 24, "phonon_energy_below_which_half_of_the_resistivity_at_77K_lies_meV": 14}, "ground_state": {"method": "r²SCAN+rVV10", "program": "dft", "energy_above_hull_meV_per_atom": 14, "magnetic_order": "none"}, "notes_on_the_results": {"notes": ["The ground state is a semimetal, whose bands overlap by under 0.5 eV, so the values depend strongly on where the functional puts the bands' edges. Two such crystals that we compared with measurements got only about a third of their measured resistivities.", "The values aren't for the structure given, but for the one to which it relaxes again in r²SCAN without dispersion forces, where its volume is 1.2% larger.", "The density of states is averaged over much less than 0.1 eV, and a mean over that range differs from it.", "In μΩ cm, the resistivity is 1207 times the transport coupling, λ_tr, over the square of the plasma energy in eV, times 0.85 for how fully 300 K excites the phonons, and times 0.95 for the rest: the current favours the states that scatter least, and the bands change within kT of the Fermi level. The rise with temperature and the value at 77 K are by Ziman's formula, which at 77 K lay 10 to 80% above the full Boltzmann equation in our tests.", "The wire is a square one along a, the best of three directions at right angles, whose walls scatter every electron diffusely. Wires in other directions may differ: in our two tests on cubic metals, they gave up to 7% more in NiAl, and about twice as much in ReO₃.", "The mean free path isn't scaled to the converged plasma energy, and its convergence with the mesh for the Fermi surface wasn't checked. With an eighth of the points on the mesh for the Fermi surface, the resistivity comes out within 1%, and the wire's differs by 1%. The full mesh's density of states is within 3% of the converged one. The phonons' own mesh wasn't refined. At q = (0, 0, 0.5), q = (0.5, 0, 0.5) and q = (0.5, 0.5, 0.5) in the reciprocal axes of the cell that is given, where a distortion would double the primitive cell, the phonons are merely interpolated, so an instability there could be missed."]}, "run_times": {"this_property": ["r²SCAN single point (6 atoms, 100 k-points): 6 s on 4 vCPUs (Intel Xeon).", "r²SCAN relaxation (6 atoms, 300 k-points, 5 steps): 13 s on 4 vCPUs (Intel Xeon).", "r²SCAN relaxation (6 atoms, 768 k-points, 3 steps): 6 s on 16 vCPUs (Intel Xeon).", "r²SCAN DFPT electron–phonon coupling with its ground state, Boltzmann resistivity and Eliashberg equations (6 atoms, 128 k-points, 16-point q-mesh, 3,456-point fine k- and q-mesh): 32 min on 16 vCPUs (Intel Xeon).", "Together these used 8.7 vCPU-hours."]}}